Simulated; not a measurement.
{"formula": "NaOH", "space_group": "P2_1/m", "property": "infrared spectrum", "method": {"name": "r²SCAN+rVV10, from the harmonic vibrations at Γ and the Born charges, with the response to a field in r²SCAN", "program": "dft", "known_error": "In our tests of r²SCAN on 200 measured infrared and Raman lines of 41 crystals, half of the frequencies were within 1.6% and nine in ten within 7%, soft ones worst, but no intensity was compared with a measurement."}, "notes": ["By symmetry, the optical modes are 6Ag + 3Bg, seen in Raman spectra alone; and 2Au + 4Bu, seen in infrared spectra alone.", "Only a few kinds of bond are examined in naming a mode's motion, so it may also stretch others.", "The lines are at their harmonic, transverse frequencies, and a negative one is imaginary. Stability away from Γ wasn't calculated. Intensities are areas, averaged over directions and for a mole of the formula as it's written. A relative one has the largest as 100, and is null where symmetry forbids the line. Brackets give the direction of the field that is absorbed. Only the main shares of the kinetic energy are given.", "Harmonic stretches of bonds to H lie several per cent above the real ones.", "The remaining notes are on the crystal's structure and ground state.", "The gap in r²SCAN+rVV10 is typically 20 to 30% too narrow, by our tests."], "caution": "Some of these results are doubtful; see the notes after them.", "values": {"infrared_active_lines": 6, "strongest_line_cm-1": null, "as_calculated_for_the_unstable_structure": {"strongest_line_cm-1": null, "its_intensity_km_per_mol": null, "total_intensity_km_per_mol": 761, "highest_polar_longitudinal_frequency_cm-1": 3780, "lines": [{"frequency_cm-1": -143, "symmetry": "Au (∥ b)", "relative_intensity": 100, "raman_active": false, "kinetic_energy": "H 60%, O 31%", "motion": "turns OH groups"}, {"frequency_cm-1": 142, "symmetry": "Bg", "relative_intensity": null, "raman_active": true, "kinetic_energy": "Na 60%, O 39%"}, {"frequency_cm-1": 148, "symmetry": "Ag", "relative_intensity": null, "raman_active": true, "kinetic_energy": "Na 55%, O 44%"}, {"frequency_cm-1": 200, "symmetry": "Bu (⊥ b)", "relative_intensity": 46, "raman_active": false, "kinetic_energy": "O 59%, Na 40%"}, {"frequency_cm-1": 225, "symmetry": "Ag", "relative_intensity": null, "raman_active": true, "kinetic_energy": "Na 78%, O 21%"}, {"frequency_cm-1": 251, "symmetry": "Ag", "relative_intensity": null, "raman_active": true, "kinetic_energy": "Na 63%, O 37%"}, {"frequency_cm-1": 255, "symmetry": "Bu (⊥ b)", "relative_intensity": 28, "raman_active": false, "kinetic_energy": "O 54%, Na 43%", "motion": "shifts OH groups"}, {"frequency_cm-1": 265, "symmetry": "Bg", "relative_intensity": null, "raman_active": true, "kinetic_energy": "O 60%, Na 40%", "motion": "shifts OH groups"}, {"frequency_cm-1": 311, "symmetry": "Ag", "relative_intensity": null, "raman_active": true, "kinetic_energy": "O 92%", "motion": "shifts OH groups"}, {"frequency_cm-1": 314, "symmetry": "Au (∥ b)", "relative_intensity": 0, "raman_active": false, "kinetic_energy": "H 38%, Na 33%, O 29%"}, {"frequency_cm-1": 637, "symmetry": "Ag", "relative_intensity": null, "raman_active": true, "kinetic_energy": "H 100%", "motion": "turns OH groups"}, {"frequency_cm-1": 758, "symmetry": "Bu (⊥ b)", "relative_intensity": 23, "raman_active": false, "kinetic_energy": "H 97%", "motion": "turns OH groups"}, {"frequency_cm-1": 867, "symmetry": "Bg", "relative_intensity": null, "raman_active": true, "kinetic_energy": "H 99%", "motion": "turns OH groups"}, {"frequency_cm-1": 3766, "symmetry": "Ag", "relative_intensity": null, "raman_active": true, "kinetic_energy": "H 94%", "motion": "stretches O–H"}, {"frequency_cm-1": 3775, "symmetry": "Bu (⊥ b)", "relative_intensity": 11, "raman_active": false, "kinetic_energy": "H 94%", "motion": "stretches O–H"}]}}, "structure": {"cell": {"a": 3.328, "b": 3.47, "c": 5.14, "beta": 101.31}, "sites": [["Na", "2e", 0.1919, 0.25, 0.301], ["O", "2e", 0.2914, 0.25, 0.758], ["H", "2e", 0.5072, 0.25, 0.9131]], "relaxed_in": "r²SCAN+rVV10", "starting_structure": "a calculated one from the Materials Project"}, "ground_state": {"method": "r²SCAN+rVV10", "program": "dft", "energy_above_hull_meV_per_atom": 10, "magnetic_order": "none"}, "notes_on_the_results": {"notes": ["The mode at 143i cm⁻¹ would give the strongest line if its frequency were real. No line or strength counts as a value, since the structure is unstable.", "The Born charges, as means over directions and each element's atoms, are 1.01 for Na, −1.31 for O and 0.30 for H.", "An imaginary frequency means that in r²SCAN+rVV10 the crystal would distort along that vibration. Moving the atoms along the vibration at 143i cm⁻¹ would lower the space group to P2_1.", "The remaining notes are on the crystal's structure and ground state.", "The crystal lies 10 meV per atom above another structure of this formula, one from the Materials Project in space group Pbcm."]}, "run_times": {"this_property": ["r²SCAN+rVV10 finite-difference Γ-point phonons with their ground state (6 atoms, 168 k-points): 15 s on 16 vCPUs (AMD EPYC).", "r²SCAN DFPT permittivity and Born charges with their ground state (6 atoms, 168 k-points, further k-points of its own for the field's response): 7 s on 16 vCPUs (AMD EPYC).", "Together these used 5.9 vCPU-minutes."]}}